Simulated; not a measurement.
{"formula": "Pd7AgGe2", "space_group": "I4/mmm", "property": "optical response and colour of a metal", "method": {"name": "r²SCAN", "program": "dft", "known_error": "In our tests on 21 metals, its reflectance near 633 nm missed the measured one by 4 percentage points in the median, but by 19 to 28 in copper, TiN and AuAl₂, and in an earlier test by 38 in VN."}, "notes": ["The spectrum is that of independent particles, without local fields or spin–orbit coupling. The free electrons' damping isn't calculated, but taken as 0.1 eV. The transitions between bands are smeared by 0.1 eV, and their lifetimes, which would smooth peaks and dips, are left out.", "A reflectance is a flat surface's at normal incidence, and the colour is that of its mirror reflection in daylight. They and ε are means over polarisations. The film is free-standing and has that mean ε, and the sunlight is AM1.5G. The sphere is far smaller than the wavelength, and a value for a range is a mean over photon energy.", "The lowest plasmon is taken as the first energy at which ε₁ rises through zero with an ε₂ under 2, or under 5 if that zero is sharp."], "structure": {"cell": {"a": 4.029, "c": 19.73}, "sites": [["Pd", "2a", 0, 0, 0], ["Pd", "4d", 0, 0.5, 0.25], ["Pd", "8g", 0, 0.5, 0.1013], ["Ag", "2b", 0, 0, 0.5], ["Ge", "4e", 0, 0, 0.1728]], "relaxed_in": "r²SCAN", "starting_structure": "a calculated one from the Alexandria database"}, "values": {"unscreened_plasma_energy_of_free_electrons_eV": 4.61, "least_unscreened_plasma_energy_over_polarisations_eV": 4.44, "polarisation_of_plasmon_and_onset": "none, as they are those of the mean ε", "lowest_plasmon_eV": null, "interband_onset_eV": null, "reflectance_percent": {"450 nm": 49, "550 nm": 54, "633 nm": 61, "650 nm": 62}, "permittivity_at_633_nm": {"ε1": -7.5, "ε2": 15}, "interband_ε2": {"0.5 eV": 68, "0.75 eV": 44, "1 eV": 36, "1.25 eV": 34, "1.5 eV": 24, "2 eV": 14, "3 eV": 12, "5 eV": 5.1}, "plasmonic_quality_−ε1/ε2_at_633_nm": 0.5, "colour_CIELAB": {"L*": 79, "a*": 2, "b*": 5, "C*": 5}, "sunlight_absorbed_by_an_opaque_piece_percent": 37, "daylight_through_a_10_nm_film_percent": 30, "width_of_hyperbolic_range_eV": 0.0, "absorption_of_a_small_sphere_in_water_um2_per_um3": {"400 to 700 nm": 20, "700 to 1350 nm": 4.7}, "mean_interband_ε2_from_800_to_2500_nm": 39}, "ground_state": {"method": "r²SCAN", "program": "dft", "energy_above_hull_meV_per_atom": 33, "magnetic_order": "none"}, "notes_on_the_results": {"notes": ["The free electrons' plasma energy is 4.61 eV (4.7 across c and 4.4 along c). The mean ε₁ first rises through zero at 6.94 eV, but with an ε₂ of 2.9 that is too damped to count as a plasmon. With such a loss a zero counts only if its width is under a fifth of its energy, and this one's width is 3.91 eV. The mean ε has no plasmon up to 24 eV.", "The mean ε₂ of the transitions between bands is already over 1 at 0.3 eV, the lowest energy that is looked at, so no onset is given.", "The absorption of a small sphere of it in water has no strong, clear peak between 0.5 and 5 eV, but rises to 95 μm² per μm³ by 5 eV. The sphere's plasmon needs ε₁ near −3.5 and a small ε₂.", "From 6.82 eV to 7.11 eV, ε₁ is negative for one polarisation and positive for another. But to count as hyperbolic it has to be larger in size than ε₂ in both, and no such range is 0.05 eV wide. Within that stretch it comes nearest at 6.98 eV, where ε is 0.23 + 2.8i across c and −0.26 + 3.0i along c."]}, "run_times": {"this_property": ["r²SCAN single point with independent-particle optics (10 atoms, 512 k-points, 172 bands, k·p interpolation between the k-points): 3.0 min on 4 vCPUs (Intel Xeon)."]}}